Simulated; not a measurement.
{"formula": "Cd3ZnTe4", "space_group": "P-43m", "property": "band gap's change with temperature", "method": {"name": "the non-adiabatic theory of Allen, Heine and Cardona, with r²SCAN's electrons and harmonic phonons from displaced atoms in a supercell, and a learned potential's thermal expansion", "program": "VASP 6.6.1, with our DFT code for the Born charges, the electronic permittivity and the expansion's effect on the gap; UPET 0.3.1 for the learned potentials; phonopy 4.13.0 to test the phonons; and our own scripts for the force constants, the longest polar waves, Fröhlich's estimate and the expansion", "known_error": "In our tests on tetrahedral group IV, III–V and II–VI semiconductors, 12 slopes near 300 K were typically 12% off measurement, mostly too gentle, and 15 zero-point shifts 40% off (most against the values in Miglio et al., arXiv:2011.12765), mostly too large in size, but other crystals may err far more: in LiH the method missed nearly all of the gap's measured fall from 0 to 300 K."}, "notes": ["Each shift, and each change of the cell, is from the static crystal, whose atoms are at rest. A band edge's shift is positive upward in energy. The edges' wave vectors are the ground state's, and a real or warm crystal may order its valleys otherwise. Excitons, spin–orbit coupling and the phonons' anharmonicity are left out.", "The thermal expansion is by the quasi-harmonic approximation to first order, in the learned potential PET-OMAD, on a structure that the potential relaxed and DFT didn't. Its strains are put on the cell that is given, and DFT gives their effect on the gap.", "Such potentials' expansions are typically 10 to 20% off measurement, and sometimes far more.", "The phonons were calculated in one supercell, of 64 atoms and with one wave vector for its electrons, and interpolated to a mesh of 14×14×14, with a correction for longer polar waves.", "The interpolation has the atoms' dipoles but not their quadrupoles, which overstates the piezoelectric coupling to sound, and can steepen the gap's fall by a few hundredths of a meV/K.", "With Te, spin–orbit coupling can change an edge and its shift.", "The vibrations are calculated without rVV10, in the cell that was relaxed with it.", "Fröhlich's binding, αħω, is what the field of the polar phonons alone would give a carrier at its band edge, and is only for comparison. Its mass is the square of the mean of √m over directions and over the edge's bands, a polar phonon's energy from the edge.", "The gap at 300 K is the ground state's gap without spin–orbit coupling plus the shift, so it has that gap's error.", "The remaining notes are on the crystal's structure and ground state.", "The gap in r²SCAN+rVV10 is typically 20 to 30% too narrow, by our tests.", "With spin–orbit coupling a gap in r²SCAN+rVV10 is usually too narrow, so it needn't be nearer the real one than the gap without."], "structure": {"cell": {"a": 6.406}, "sites": [["Cd", "3c", 0, 0.5, 0.5], ["Zn", "1a", 0, 0, 0], ["Te", "4e", 0.2393, 0.2393, 0.2393]], "relaxed_in": "r²SCAN+rVV10", "starting_structure": "an ordered model of a disordered alloy, made by putting other elements into a structure from the Materials Project or the Crystallography Open Database and relaxing it with the learned potential PET-OMat"}, "values": {"slope_at_300_K_meV_per_K": -0.35, "zero_point_shift_meV": -46, "shift_at_300_K_meV": -127, "change_from_0_to_300_K_meV": -81, "band_gap_at_300_K_in_r²SCAN+rVV10_eV": 1.17, "by_vibrations_at_a_fixed_lattice": {"slope_at_300_K_meV_per_K": -0.27, "zero_point_shift_meV": -35, "shift_at_300_K_meV": -101}, "by_thermal_expansion": {"slope_at_300_K_meV_per_K": -0.08, "zero_point_shift_meV": -12, "shift_at_300_K_meV": -26}, "valence_edge_at_a_fixed_lattice": {"at": "Γ", "slope_at_300_K_meV_per_K": 0.15, "zero_point_shift_meV": 21, "shift_at_300_K_meV": 55}, "conduction_edge_at_a_fixed_lattice": {"at": "Γ", "slope_at_300_K_meV_per_K": -0.13, "zero_point_shift_meV": -14, "shift_at_300_K_meV": -46}, "frohlich_coupling": {"hole": 0.69, "electron": 0.29}, "frohlich_binding_meV": {"hole": 15, "electron": 6}, "frohlich_mass_m_e": {"hole": 0.57, "electron": 0.098}, "mean_electronic_permittivity": 7.6, "mean_static_permittivity": 10.5, "mean_polar_phonon_meV": 21, "mean_phonon_meV": 13, "rms_displacement_along_one_axis_pm": {"Zn": {"0 K": 5.2, "300 K": 13.8}, "Cd": {"0 K": 4.8, "300 K": 14.6}, "Te": {"0 K": 4.2, "300 K": 12.2}}, "volume_change_in_a_learned_potential_percent": {"0 K": 0.32, "300 K": 0.72}}, "ground_state": {"method": "r²SCAN+rVV10", "program": "our DFT code", "energy_above_hull_meV_per_atom": 8, "band_gap_eV": 1.29, "band_gap_with_spin_orbit_eV": 1.03, "magnetic_order": "none"}, "notes_on_the_results": {"notes": ["A second learned potential, PET-MAD, gives its own expansion, likewise of a structure that it relaxed, which moves the gap by −11 meV at 0 K and −25 meV at 300 K, with a slope of −0.075 meV/K.", "Halving that mesh moves the shifts at 0 and 300 K by 10 and 3 meV, and the slope by 0.03 meV/K.", "In VASP's runs for the vibrations, the gap between the wave vectors of the ground state's edges is 1.32 eV before any shift."]}, "run_times": {"this_property": ["Our DFT code, r²SCAN single point (8 atoms, 5×5×5 k-mesh): 8 s on 4 vCPUs (AMD EPYC).", "Our DFT code, r²SCAN DFPT permittivity and Born charges with their ground state (8 atoms, 5×5×5 k-mesh, 7×7×7 k-mesh for the density and further k-points of its own for the field's response): 44 s on 16 vCPUs (AMD EPYC).", "The learned potential PET-OMAD, relaxation, and quasi-harmonic phonons in supercells (8-atom unit cell): 49 s on 4 vCPUs (Intel Xeon).", "Our DFT code, r²SCAN+rVV10 single point, 7 runs (8 atoms, 128 k-points): 8 to 10 s each on 4 vCPUs (AMD EPYC), summing to 63 s.", "Our DFT code, r²SCAN+rVV10 single point with band energies, 7 runs (8 atoms, 32 k-points, bands at 26 k-points): 12 to 17 s each on 4 vCPUs (AMD EPYC), summing to 97 s.", "The learned potential PET-MAD, relaxation, and quasi-harmonic phonons in supercells (8-atom unit cell): 57 s on 4 vCPUs (Intel Xeon)."]}}